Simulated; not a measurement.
{"formula": "C12H8Br2FeN4", "space_group": "Pnnm", "property": "band gap", "method": {"name": "HSE06, without phonons or spin–orbit coupling", "program": "dft", "known_error": "In our tests on 44 magnetic insulators of 3d metals, HSE06 missed the measured gap, mostly an edge of absorption, by 0.7 eV on average, and was usually too wide."}, "notes": ["Whether the gap is direct is judged in the zone of the magnetic cell, which is twice as large as the crystal's primitive cell and folds its bands.", "Excitations within a partly filled d shell can absorb light far below this gap.", "The remaining notes are on the crystal's structure and ground state.", "r²SCAN+rVV10 can choose the wrong magnetic order, or give one to a crystal that really has none."], "caution": "The crystal's structure or ground state is in some doubt; see the notes after the results.", "values": {"band_gap_eV": 2.57, "gap_type": "indirect, but nearly direct", "least_direct_gap_eV": 2.58}, "structure": {"cell": {"a": 6.915, "b": 26.867, "c": 3.685}, "sites": [["Fe", "2a", 0, 0, 0], ["C", "4g", -0.0527, 0.2004, 0], ["C", "4g", 0.0142, 0.1125, 0], ["C", "4g", 0.0854, 0.1611, 0], ["C", "4g", 0.2853, 0.1689, 0], ["C", "4g", 0.3211, 0.0801, 0], ["C", "4g", 0.4027, 0.1272, 0], ["N", "4g", 0.1747, 0.7702, 0], ["N", "4g", 0.1289, 0.0726, 0], ["H", "4g", 0.1397, 0.8945, 0], ["H", "4g", 0.3438, 0.2062, 0], ["H", "4g", 0.4108, 0.047, 0], ["H", "4g", 0.4416, 0.869, 0], ["Br", "4g", 0.2561, 0.4711, 0]], "relaxed_in": "r²SCAN+rVV10", "starting_structure": "a measured one from the Crystallography Open Database"}, "ground_state": {"method": "r²SCAN+rVV10", "program": "dft", "energy_above_hull_meV_per_atom": 290, "band_gap_eV": 1.09, "magnetic_order": "antiferromagnetic"}, "notes_on_the_results": {"notes": ["The remaining notes are on the crystal's structure and ground state.", "The crystal's relaxation moved far from the starting structure.", "Its volume ends 7% smaller than in the measured structure from which it began. The calculation leaves out thermal and zero-point expansion."]}, "run_times": {"this_property": ["HSE06 single point with band energies (108 atoms, 9 k-points, bands at 2 k-points, spin-polarised): 2.7 min on 32 vCPUs (AMD EPYC)."]}}